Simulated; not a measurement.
{"formula": "ScNbFe2", "space_group": "Fm-3m", "property": "altermagnetism and spin splitting", "method": {"name": "r²SCAN", "program": "dft", "known_error": "Its classing of a given order agreed with a second analysis for all 137 antiferromagnets in our tests, so it is as sure as the calculated order and structure."}, "notes": ["The remaining notes are on the crystal's structure and ground state.", "r²SCAN puts the magnetic metals Cr, Fe and Co too low in energy beside many of their compounds, so one that has been made can seem unstable, most of all where that element is among its competing phases.", "r²SCAN can give a metal moments that are too large, or that the real one lacks, and can choose the wrong order."], "caution": "The crystal's structure or ground state is in some doubt; see the notes after the results.", "values": {"is_altermagnet": false, "largest_spin_moment_within_a_sphere_μB": 1.78}, "structure": {"cell": {"a": 6.2}, "sites": [["Sc", "4a", 0, 0, 0], ["Nb", "4b", 0.5, 0.5, 0.5], ["Fe", "8c", 0.25, 0.25, 0.25]], "relaxed_in": "r²SCAN", "starting_structure": "a calculated one from the Alexandria database"}, "ground_state": {"method": "r²SCAN", "program": "dft", "energy_above_hull_meV_per_atom": 173, "magnetic_order": "antiferromagnetic"}, "notes_on_the_results": {"notes": ["In the calculated order, spins are opposed in 1/3 of the Fe–Fe pairs at 3.10 Å and in 2/3 at 4.38 Å. The real crystal's pattern can be another.", "It isn't an altermagnet, since a translation takes one spin's atoms to the other's, which makes the two spins' bands the same at every k-point. None of the orders that were searched is one.", "The remaining notes are on the crystal's structure and ground state.", "In its magnetic order, a distortion strains the crystal by up to 0.6%, which is averaged out in the structure that is given."]}}